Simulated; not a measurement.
{"formula": "MgFe2B6", "space_group": "Immm", "property": "electric field gradients and quadrupole couplings", "method": {"name": "r²SCAN", "program": "dft", "known_error": "In our tests on 74 crystals, none a known magnet or with a U, 83 quadrupole couplings lay typically 10% from the measured ones, but small ones can be far off, and in four salts with nearly degenerate d orbitals Fe's Mössbauer splittings were mostly 1.6 to 3 times too large."}, "notes": ["The gradients are for atoms at rest. Vzz is the tensor's principal value of largest size. A coupling is the size of eQVzz/h, for the isotope's tabulated quadrupole moment Q (Stone, IAEA, INDC(NDS)-0833, 2021). A site's number counts its element's sites in the structure's order.", "The gradients are those of the magnetic state, whose order, uneven filling of the orbitals or slight distortion can give a site a gradient or an asymmetry that the structure's symmetry forbids. Where it makes a site's atoms differ, the largest is given. An NQR line leaves out the hyperfine field of that order, which would split it.", "The remaining notes are on the crystal's structure and ground state.", "r²SCAN puts the magnetic metals Cr, Fe and Co too low in energy beside many of their compounds, so one that has been made can seem unstable, most of all where that element is among its competing phases.", "r²SCAN can give a metal moments that are too large, or that the real one lacks, and can choose the wrong order."], "caution": "Some of these results are doubtful; see the notes after them.", "structure": {"cell": {"a": 2.96, "b": 6.126, "c": 8.378}, "sites": [["Mg", "2a", 0, 0, 0], ["Fe", "4j", 0.5, 0, 0.348], ["B", "4h", 0, 0.1522, 0.5], ["B", "8l", 0, 0.2441, 0.3077]], "relaxed_in": "r²SCAN", "starting_structure": "a calculated one from the Alexandria database"}, "values": {"sites": {"Mg": {"Vzz_1e21_V_per_m2": 1.0, "asymmetry": 0.72, "isotope": "25Mg", "quadrupole_coupling_size_MHz": 4.79, "highest_NQR_line_MHz": 1.33}, "Fe": {"Vzz_1e21_V_per_m2": -5.87, "asymmetry": 0.6}, "B1": {"Vzz_1e21_V_per_m2": 0.66, "asymmetry": 0.74, "Vzz_axis": "along a", "isotope": "11B", "quadrupole_coupling_size_MHz": 0.644, "highest_NQR_line_MHz": 0.35}, "B2": {"Vzz_1e21_V_per_m2": 1.22, "asymmetry": 0.6, "Vzz_axis": "at 73° to its shortest bond (to B)", "isotope": "11B", "quadrupole_coupling_size_MHz": 1.2, "highest_NQR_line_MHz": 0.634}}}, "ground_state": {"method": "r²SCAN", "program": "dft", "energy_above_hull_meV_per_atom": 63, "magnetic_order": "antiferromagnetic"}, "notes_on_the_results": {"notes": ["By Löwdin's projections, B1's p orbital along the axis of Vzz holds 0.91 electrons, and the two across it 0.94 each on average; B2's p orbital along the axis of Vzz holds 0.86 electrons, and the two across it 0.92 each on average. These counts move charge from anions to cations, so they compare only between sites with like neighbours, and to about 0.03 electron. In our tests an imbalance of under 0.2 electron followed the gradient poorly.", "At Mg and Fe, a coarser mesh of k-points may change the gradient by up to a quarter, or by 0.04 × 10²¹ V/m² where it is small."]}, "run_times": {"this_property": ["r²SCAN single point with electric field gradients, 2 runs (18 atoms, spin-polarised): 25 s (560 k-points) and 52 s (1,248 k-points) on 16 vCPUs (AMD EPYC).", "r²SCAN single point (18 atoms, 576 k-points, spin-polarised): 40 s on 16 vCPUs (AMD EPYC).", "Together these used 31 vCPU-minutes."]}}